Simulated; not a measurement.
{"formula": "RbMoO3(IO3)", "space_group": "Pna2_1", "property": "point defect", "of": {"defect": "interstitial H"}, "method": {"name": "DD-RSH-CAM supercell at one k-point, with the atoms held where r²SCAN left them after a search in PBEsol, and corrected for its size", "program": "VASP 6.6.1, with our DFT code for the band gap and the permittivities, and pydefect 0.10.1 for the correction"}, "notes": ["Charges from +1 to −3 were calculated, in a supercell of 72 atoms whose images lie 10.7 Å apart. There, at one mean-value k-point, away from Γ, VASP relaxed 18 defect structures with PBEsol, and then, with r²SCAN, the best at each charge that the defect held. A relaxation stops, often at its first step in the second functional, once it is predicted to gain under 4 meV more in the first or 8 meV in the second, and that gain is counted. One that runs out of steps may have up to 50 meV left. The size correction (after Kumagai and Oba) uses a static permittivity of 9 to 22 by axis.", "Each charge's spin was chosen at a k-point that splits degenerate levels, and in PBEsol unless another came close there, so a higher one may be the true one. Only its likeliest places were calculated, so a lower one may have been missed. Only the nearest neighbours are listed, so longer bonds may be left out.", "The remaining notes are on the crystal's structure and ground state.", "The gap in r²SCAN is typically 20 to 30% too narrow, by our tests."], "caution": "Some of these results are doubtful; see the notes after them.", "values": {"host_band_gap_eV": 5.12, "stable_charges": null, "transition_levels": [{"charges": "+1/0", "above_valence_band_eV": 3.33, "below_conduction_band_eV": 1.8}]}, "structure": {"cell": {"a": 7.744, "b": 10.315, "c": 7.38}, "sites": [["Rb", "4a", 0.0198, 0.1193, 0], ["Mo", "4a", 0.0073, 0.4697, 0.2326], ["I", "4a", 0.2219, 0.7407, 0.0678], ["O", "4a", 0.0611, 0.5183, 0.9744], ["O", "4a", 0.0717, 0.1556, 0.5623], ["O", "4a", 0.1319, 0.6516, 0.6687], ["O", "4a", 0.1359, 0.6596, 0.2705], ["O", "4a", 0.2016, 0.3916, 0.2653], ["O", "4a", 0.2193, 0.39, 0.684]], "relaxed_in": "r²SCAN", "starting_structure": "a measured one from the Crystallography Open Database"}, "ground_state": {"method": "r²SCAN", "program": "our DFT code", "energy_above_hull_meV_per_atom": 0, "magnetic_order": "none"}, "notes_on_the_results": {"notes": ["VASP then ran DD-RSH-CAM on five of the defect's structures and on the perfect cell, with the atoms held. Those are the states that were stable in r²SCAN or might become so, and the hybrid hasn't tested any other charge. The valence-band top is the perfect cell's highest level, moved by r²SCAN's step from its k-point to the true top, and the gap of 5.1 eV is DD-RSH-CAM's by our DFT code. These values leave out spin–orbit coupling, which hardly changes the ground state's gap. DD-RSH-CAM's share of exact exchange falls from 100% at short range to 26% at long range, which is the inverse of the crystal's electronic permittivity, and is half way between at 0.4 Å. Where a band edge is made of d levels whose shell isn't full, DD-RSH-CAM's gap can be far too wide: by 1 to 3 eV in the monoxides from MnO to NiO (Liu et al., 2020, J. Phys.: Condens. Matter 32, 015502). In our tests it is 0.7 eV too wide in TiO₂, whose shell is empty, and in LiCoO₂, whose cobalt has no moment, it is 6.5 eV where HSE06 gives 4.2.", "The study in r²SCAN has these doubts. The closed shell at a charge of −1 came out unstable beside a stable open one, from whose structure it wasn't started. So a lower form or spin of it may have been missed, and its energy and levels aren't settled. A charge more negative than −1 would be unusual for this defect, and isn't counted. Its last electrons may be trapped on the host's atoms beside it. Whether a charge more negative than −1 is stable isn't known, since that turns on an energy that this method can't give. The hybrid ran only on its structures, so a level beside a charge of −1 and −2 isn't settled here either.", "As the Fermi level rises through the gap, the defect's charge seems to go from +1 to 0, then −2, then −3. (+1/0) lies 3.33 eV above the valence-band top and 1.80 eV below the conduction-band bottom. (0/−2) isn't settled, and came out 4.62 eV above the valence-band top and 0.50 eV below the conduction-band bottom. It takes more than one electron at once (negative U), and there the charge −1 lies 1.23 eV higher. (−2/−3) isn't settled, and came out 4.77 eV above the valence-band top and 0.35 eV below the conduction-band bottom.", "Counting from the valence-band top, the study from r²SCAN's energies, in HSE06's gap of 3.8 eV, has (+1/0) at 2.70 eV; (0/−2) at 3.56 eV. That puts (+1/0) 1.06 eV and (0/−2) 0.19 eV below HSE06's conduction-band bottom. Not all of that study's levels are settled.", "At a charge of +1, it has 1 O at 0.99 Å. At a charge of 0, with one unpaired electron and 77% of the atoms' spin on one Mo, it has 1 O at 0.97 Å. At a charge of −2, with one unpaired electron and 79% of the atoms' spin on one Mo, it has 1 O at 0.98 Å, and 2 O atoms have moved 0.7 to 0.8 Å off their sites. At a charge of −3, with two unpaired electrons and 70% of the atoms' spin on two Mo, it has 1 O at 0.99 Å, and 3 O atoms have moved 0.6 to 0.8 Å off their sites.", "At a charge of −2, DD-RSH-CAM leaves a force of 2.1 eV/Å, net of any in the perfect cell, on an atom, so that state might gain up to some tenths of an eV by relaxing."], "on_the_method": {"known_error": "This sort of defect wasn't checked systematically, but donors' levels deeper than 0.1 eV were 0.4 eV from measured ones on average, and anion vacancies' 0.2 eV."}}, "run_times": {"this_property": ["Our DFT code, r²SCAN DFPT permittivity and Born charges with their ground state (36 atoms, 36 k-points, further k-points of its own for the field's response): 66 s on 16 vCPUs (Intel Xeon).", "Our DFT code, RPA@r²SCAN dielectric matrix at one q-point with its ground state (36 atoms, 2 k-points, 2,460 empty bands, 100 eV screening cutoff): 2.0 min on 16 vCPUs (AMD EPYC).", "Our DFT code, DD-RSH-CAM single point (36 atoms, 3×3×3 k-mesh): 4.1 min on 32 vCPUs (Intel Xeon).", "Our DFT code, DD-RSH-CAM's screened stand-in single point with band energies (36 atoms, 3×3×3 k-mesh, bands at 2 k-points): 4.0 min on 32 vCPUs (Intel Xeon).", "Our DFT code, r²SCAN single point (36 atoms, 3×3×3 k-mesh): 49 s on 4 vCPUs (Intel Xeon).", "Our DFT code, HSE06 single point with band energies (36 atoms, 3×3×3 k-mesh, bands at 2 k-points): 3.5 min on 32 vCPUs (Intel Xeon).", "Our DFT code, r²SCAN single point with band energies (36 atoms, 32 k-points, bands at 4 k-points): 21 s on 16 vCPUs (Intel Xeon).", "Our DFT code, r²SCAN DFPT Γ-point phonons, permittivity and Born charges with their ground state (36 atoms, 36 k-points, further k-points of its own for the field's response): 7.3 min on 16 vCPUs (Intel Xeon).", "pydefect, finite-size charge corrections, 24 runs: 2 to 3 s each on 4 vCPUs, summing to 52 s.", "Its runs, timed or not, include those on the perfect crystal, and the semilocal search for the defect's structures."]}}